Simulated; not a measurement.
{"formula": "BaCuInF7", "space_group": "C2/c", "property": "lattice thermal conductivity", "of": {"temperature_K": 300}, "method": {"name": "the phonons' Boltzmann equation with three-phonon, four-phonon and isotope scattering but none by spins, and wave-like tunnelling between branches, on forces from r²SCAN", "program": "The DFT code, phono3py 4.13 and FourPhonon 1.3, with our own scripts for the force constants", "known_error": "In our test of r²SCAN near 300 K on 7 crystals with such strongly damped phonons, it was typically a factor of 1.4 from the measured value, and mostly too low. None of those was a metal or a magnet, or held hydrogen."}, "notes": ["The crystal is taken as perfectly ordered, and any mixing of its elements on one kind of site, as in a solid solution, would usually lower the conductivity, and greatly if their masses differ widely.", "The conductivity is a mean over directions, for the perfect lattice as it is at 0 K, whether or not that survives to this temperature.", "The force constants were fitted to the forces in 36 randomly displaced supercells, with Born charges found by perturbation theory with PBEsol+U, on the crystal as relaxed in that, with a U of 7 eV on Cu.", "The forces are those of the antiferromagnetic state that was calculated, at 0 K. Heat that the spins carry is left out, and so is their scattering of phonons. That scattering would lower the lattice's part, above all where the spins are disordered. In our test at 300 K, MnF₂, MnO and MnTe, and NiO and Fe₂O₃ with a U, came out at 0.7 to 1.4 times their measured conductivities, but Cr₂O₃ at 3.4 times.", "The strongest bonds set the cubic forces' share, which says little of a loosely held atom.", "The carriers' medians are weighted by the heat that each mode carries, and that of the free path needn't be the product of the other two. These medians follow whichever modes still carry the heat, so more scattering can raise them.", "Branches are counted from the lowest at each wavevector.", "The phonons' mesh has 350 wavevectors, and a listed mode's share of the heat is that of all its equivalent wavevectors together. The modes nearest Γ also stand for the longer waves that the mesh misses, so their shares, and those of the lowest frequencies, depend on the mesh. The four-phonon rates are sampled at random, so the lifetime and share of a mode that is scattered mostly that way can be far off.", "Tunnelling between branches is in the conductivity, and is left out of the shares of the heat and of the medians.", "An element's sites are numbered in the order in which the structure lists them.", "The heat capacity and the diffusivity too are the vibrations' alone.", "Wavevectors q are in the reciprocal axes of the conventional cell.", "The remaining notes are on the crystal's structure and ground state.", "r²SCAN can choose the wrong magnetic order, or give one to a crystal that really has none."], "caution": "Some of these results are doubtful; see the notes after them.", "values": {"conductivity_W_per_m_K": 1.6, "conductivity_by_axis_W_per_m_K": {"a": 1.9, "b": 1.7, "c": 1.7}, "principal_conductivities_W_per_m_K": [1.1, 1.7, 2.1], "isotopically_pure_conductivity_W_per_m_K": 1.6, "conductivity_in_100_nm_grains_W_per_m_K": 1.4, "conductivity_by_axis_within_one_100_nm_grain_W_per_m_K": {"a": 1.7, "b": 1.5, "c": 1.5}, "frequency_below_which_heat_is_carried_in_100_nm_grains_cm-1": {"50%": 47, "90%": 187}, "percent_of_heat_by_the_lowest_three_branches_in_100_nm_grains": 61, "lattice_thermal_diffusivity_mm2_per_s": 0.64, "isochoric_heat_capacity_MJ_per_m3_K": 2.53, "heat_carriers": {"median_free_path_nm": 11, "median_speed_km_per_s": 2.0, "median_lifetime_ps": 5.6, "percent_of_heat_capacity_that_carries_half_the_heat": 0.7}, "frequency_below_which_heat_is_carried_cm-1": {"50%": 42, "90%": 146}, "percent_of_heat_by_frequency_cm-1": {"0 to 50": 62, "50 to 100": 23, "100 to 150": 6, "150 to 200": 2, "200 to 250": 2, "250 to 300": 1, "over 300": 4}, "percent_of_heat_by_branch": {"1": 20, "2": 26, "3": 22, "4": 2, "5": 3, "6": 2, "7 to 60": 25}, "modes_that_carry_the_most_heat": [{"branch": 3, "at": "q = (0, 0, 1/7)", "equivalent_wavevectors": 2, "frequency_cm-1": 25, "speed_km_per_s": 3.7, "lifetime_ps": 20, "percent_of_heat": 3.4}, {"branch": 3, "at": "q = (1/5, 1/5, −1/7)", "equivalent_wavevectors": 4, "frequency_cm-1": 47, "speed_km_per_s": 4.3, "lifetime_ps": 8.5, "percent_of_heat": 3.4}, {"branch": 2, "at": "q = (1/5, 0, −1/7)", "equivalent_wavevectors": 2, "frequency_cm-1": 18, "speed_km_per_s": 2.4, "lifetime_ps": 47, "percent_of_heat": 3.4}, {"branch": 2, "at": "q = (0, 1/5, 0)", "equivalent_wavevectors": 2, "frequency_cm-1": 17, "speed_km_per_s": 2.4, "lifetime_ps": 46, "percent_of_heat": 3.3}, {"branch": 3, "at": "q = (0, 1/5, 0)", "equivalent_wavevectors": 2, "frequency_cm-1": 33, "speed_km_per_s": 4.6, "lifetime_ps": 9.2, "percent_of_heat": 2.4}, {"branch": 3, "at": "q = (1/5, 0, −1/7)", "equivalent_wavevectors": 2, "frequency_cm-1": 36, "speed_km_per_s": 4.6, "lifetime_ps": 8.6, "percent_of_heat": 2.3}, {"branch": 3, "at": "q = (1/5, 1/5, 0)", "equivalent_wavevectors": 4, "frequency_cm-1": 46, "speed_km_per_s": 4.0, "lifetime_ps": 6.4, "percent_of_heat": 2.1}, {"branch": 3, "at": "q = (0, 1/5, 1/7)", "equivalent_wavevectors": 4, "frequency_cm-1": 42, "speed_km_per_s": 4.0, "lifetime_ps": 5.5, "percent_of_heat": 1.9}], "heat_capacity_weighted_anharmonic_linewidth_percent_of_frequency": 4.3, "cubic_forces_at_classical_thermal_displacements_percent_of_harmonic": 22, "four_phonon_percent_of_heat_carrying_phonons_scattering": 17, "tunnelling_percent_of_conductivity": 26}, "structure": {"cell": {"a": 9.583, "b": 9.581, "c": 7.747, "beta": 126.76}, "sites": [["Ba", "4e", 0, 0.3882, 0.25], ["Cu", "4c", 0.25, 0.25, 0], ["In", "4a", 0, 0, 0], ["F", "4e", 0, 0.9019, 0.25], ["F", "8f", 0.116, 0.3848, 0.0101], ["F", "8f", 0.1428, 0.1532, 0.4962], ["F", "8f", 0.2255, 0.1233, 0.1797]], "relaxed_in": "r²SCAN", "starting_structure": "a calculated one from the Materials Project"}, "ground_state": {"method": "r²SCAN", "program": "dft", "energy_above_hull_meV_per_atom": 9, "magnetic_order": "antiferromagnetic", "kind_of_order_is_decided_in_this_method": false}, "notes_on_the_results": {"notes": ["The direction of the lowest principal value lies 19° from the normal to a and b.", "The conductivity would be 17% higher without four-phonon scattering, and unchanged in the relaxation-time approximation.", "Our own correction for the longest sound waves, which phono3py's mesh samples poorly, gives 12% of the conductivity.", "The grains' walls are taken to scatter every phonon. The conductivity in grains includes 0.41 W/(m K) of tunnelling, which was calculated again with the walls' scattering added to the modes' widths. The values by axis within one grain include tunnelling.", "Tunnelling isn't calculated again for the mean values without four-phonon scattering and with one isotope of each element, but is held at 0.41 W/(m K).", "By the fitted force constants, the lowest optical mode at Γ is 62 cm⁻¹, moving the atoms mostly along c, with 51% of its kinetic energy on In, 29% on Ba and 16% on F; and the lowest mode of the waves that double the cell, at q = (0, 0, 1/2), is 39 cm⁻¹, with 55% of its kinetic energy on Ba, 25% on F (12% on F4) and 14% on In. Under 40 cm⁻¹ the fit can be off by tens of cm⁻¹, and can hide a weak instability. A mode can be low because its atoms are heavy, so these shares needn't show which atom is held most loosely.", "At 300 K its phonons are strongly damped. Heat then also shifts their frequencies, which is left out, and can change the value by a third or more.", "A separate calculation of its harmonic spectrum, by frozen waves, found no imaginary mode at its own wavevectors.", "The remaining notes are on the crystal's structure and ground state.", "The magnetic order is undecided, since the lowest states are too close to rank with confidence.", "The gap depends on the order: in r²SCAN and on the same k-points, another state, with a net moment of 1.0 μB per formula unit, has a gap that is 0.13 eV narrower.", "Without a U, the gap in r²SCAN of a compound with moments on an open d shell can be several times too narrow."]}, "run_times": {"this_property": ["Drawing of randomly displaced supercells: 4 s on 4 vCPUs (AMD EPYC).", "r²SCAN single point, 40 runs (spin-polarised): from 14 s (120 atoms, 1 k-point) to 3.0 min (200 atoms, 6 k-points) on 16 vCPUs (AMD EPYC), summing to 36 min.", "PBEsol+U single point, 2 runs (40 atoms, 16 k-points, spin-polarised): 19 to 39 s each on 4 vCPUs.", "PBEsol+U single point (40 atoms, 72 k-points, spin-polarised): 35 s on 16 vCPUs (AMD EPYC).", "PBEsol+U search for the lowest filling of the orbitals (40 atoms, 6 k-points, spin-polarised, light settings): 55 s on 4 vCPUs (AMD EPYC).", "PBEsol+U relaxation (40 atoms, 16 k-points, spin-polarised, 5 steps): 29 s on 16 vCPUs (AMD EPYC).", "PBEsol+U single point with band energies, 2 runs (40 atoms, 72 k-points, spin-polarised): 41 s (bands at 22 k-points) and 93 s (bands at 64 k-points) on 16 vCPUs (AMD EPYC).", "PBEsol+U DFPT permittivity and Born charges with their ground state (40 atoms, 16 k-points, further k-points of its own for the field's response, spin-polarised): 61 s on 16 vCPUs (AMD EPYC).", "phono3py and FourPhonon, phonon Boltzmann transport with three-phonon scattering and randomly sampled four-phonon processes, after a fit of force constants to given forces (20 atoms, 350 three-phonon q-points): 9.6 min on 16 vCPUs (AMD EPYC).", "Together these used 13 vCPU-hours."]}}